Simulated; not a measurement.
{"formula": "ScHf2Zr7", "space_group": "Immm", "property": "electric field gradients and quadrupole couplings", "method": {"name": "r²SCAN", "program": "dft", "known_error": "In our tests on 74 crystals, 83 quadrupole couplings of various elements lay typically 10% from the measured ones, and within 25% four times in five, though small ones can be far off."}, "notes": ["The gradients are for atoms at rest. Vzz is the tensor's principal value of largest size. A coupling is the size of eQVzz/h, for the isotope's tabulated quadrupole moment Q (Stone, IAEA, INDC(NDS)-0833, 2021). A site's number counts its element's sites in the structure's order.", "Spin–orbit coupling is left out, which can move the gradients at and beside Hf. In our tests it moved some heavy elements' by next to nothing, and Bi's in Bi₂Se₃ by over half."], "caution": "Some of these results are doubtful; see the notes after them.", "values": {"sites": {"Sc": {"Vzz_1e21_V_per_m2": 3.83, "asymmetry": 0.34, "Vzz_axis": "along c (towards a neighbouring Zr)", "isotope": "45Sc", "quadrupole_coupling_size_MHz": 20.4, "highest_NQR_line_MHz": 4.32}, "Hf": {"Vzz_1e21_V_per_m2": -8.9, "asymmetry": 0.9, "isotope": "177Hf", "quadrupole_coupling_size_MHz": 726, "highest_NQR_line_MHz": 142}, "Zr1": {"Vzz_1e21_V_per_m2": -6.51, "asymmetry": 0.94, "isotope": "91Zr", "quadrupole_coupling_size_MHz": 27.7, "highest_NQR_line_MHz": 7.41}, "Zr2": {"Vzz_1e21_V_per_m2": -5.51, "asymmetry": 0.41, "isotope": "91Zr", "quadrupole_coupling_size_MHz": 23.4, "highest_NQR_line_MHz": 6.82}, "Zr3": {"Vzz_1e21_V_per_m2": 3.69, "asymmetry": 0.43, "isotope": "91Zr", "quadrupole_coupling_size_MHz": 15.7, "highest_NQR_line_MHz": 4.56}}}, "structure": {"cell": {"a": 4.942, "b": 6.292, "c": 14.886}, "sites": [["Sc", "2a", 0, 0, 0], ["Hf", "4j", 0.5, 0, 0.2958], ["Zr", "2d", 0.5, 0, 0.5], ["Zr", "4i", 0, 0, 0.2031], ["Zr", "8l", 0, 0.2468, 0.3955]], "relaxed_in": "r²SCAN", "starting_structure": "a calculated one from the Alexandria database"}, "ground_state": {"method": "r²SCAN", "program": "dft", "energy_above_hull_meV_per_atom": 80, "magnetic_order": "none"}, "notes_on_the_results": {"notes": ["At Hf, Zr1, Zr2 and Zr3, a coarser mesh of k-points may change the gradient by up to a quarter, or by 0.04 × 10²¹ V/m² where it is small.", "Where the asymmetry is near 1, Vzz's sign and axis say little."]}, "run_times": {"this_property": ["r²SCAN single point with electric field gradients, 2 runs (10 atoms): 16 s (960 k-points) and 29 s (2,000 k-points) on 16 vCPUs (AMD EPYC)."]}}